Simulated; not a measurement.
{"formula": "Rb4I3Br", "space_group": "Cmmm", "property": "electric field gradients and quadrupole couplings", "method": {"name": "r²SCAN+rVV10", "program": "dft", "known_error": "In our tests on 74 crystals, 83 quadrupole couplings of various elements lay typically 10% from the measured ones, and within 25% four times in five, though small ones can be far off."}, "notes": ["The gradients are for atoms at rest. Vzz is the tensor's principal value of largest size. A coupling is the size of eQVzz/h, for the isotope's tabulated quadrupole moment Q (Stone, IAEA, INDC(NDS)-0833, 2021). A site's number counts its element's sites in the structure's order.", "Spin–orbit coupling is left out, which can move the gradients at and beside I. In our tests it moved some heavy elements' by next to nothing, and Bi's in Bi₂Se₃ by over half.", "The remaining notes are on the crystal's structure and ground state.", "The gap of a halide in r²SCAN+rVV10 is typically 25 to 35% too narrow, by our tests.", "With spin–orbit coupling a gap in r²SCAN+rVV10 is usually too narrow, so it needn't be nearer the real one than the gap without."], "caution": "Some of these results are doubtful; see the notes after them.", "structure": {"cell": {"a": 10.177, "b": 14.387, "c": 5.085}, "sites": [["Rb", "4g", 0.2383, 0, 0], ["Rb", "4j", 0, 0.2438, 0.5], ["I", "2c", 0.5, 0, 0.5], ["I", "4e", 0.25, 0.25, 0], ["Br", "2d", 0, 0, 0.5]], "relaxed_in": "r²SCAN+rVV10", "starting_structure": "a calculated one from the Alexandria database"}, "values": {"sites": {"Rb1": {"Vzz_1e21_V_per_m2": -0.43, "asymmetry": 0.3, "isotope": "87Rb", "quadrupole_coupling_size_MHz": 1.4, "highest_NQR_line_MHz": 0.712}, "Rb2": {"Vzz_1e21_V_per_m2": 0.43, "asymmetry": 0.11, "isotope": "87Rb", "quadrupole_coupling_size_MHz": 1.38, "highest_NQR_line_MHz": 0.694}, "I1": {"Vzz_1e21_V_per_m2": 1.26, "asymmetry": 0.97, "isotope": "127I", "quadrupole_coupling_size_MHz": 20.9, "highest_NQR_line_MHz": 5.55}, "I2": {"Vzz_1e21_V_per_m2": 1.69, "asymmetry": 0.91, "isotope": "127I", "quadrupole_coupling_size_MHz": 28.1, "highest_NQR_line_MHz": 7.55}, "Br": {"Vzz_1e21_V_per_m2": 0.73, "asymmetry": 0.88, "Vzz_axis": "along c", "isotope": "79Br", "quadrupole_coupling_size_MHz": 5.47, "highest_NQR_line_MHz": 3.07}}}, "ground_state": {"method": "r²SCAN+rVV10", "program": "dft", "energy_above_hull_meV_per_atom": 7, "magnetic_order": "none"}, "notes_on_the_results": {"notes": ["By Löwdin's projections, Br's p orbital along the axis of Vzz holds 1.93 electrons, and the two across it 1.93 each on average. These counts move charge from anions to cations, so they compare only between sites with like neighbours, and to about 0.03 electron. In our tests an imbalance of under 0.2 electron followed the gradient poorly.", "Where the asymmetry is near 1, Vzz's sign and axis say little."]}, "run_times": {"this_property": ["r²SCAN+rVV10 single point with electric field gradients (8 atoms, 120 k-points): 17 s on 4 vCPUs (Intel Xeon).", "r²SCAN+rVV10 single point (8 atoms, 120 k-points): 23 s on 4 vCPUs (Intel Xeon).", "Together these used 2.7 vCPU-minutes."]}}